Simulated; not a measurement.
{"formula": "NaVO2F2", "space_group": "P2_1", "property": "Seebeck coefficient against doping and temperature", "of": {"carriers": "electrons"}, "method": {"name": "Boltzmann equation at a constant relaxation time, on r²SCAN's bands with spin–orbit coupling", "program": "The DFT code and BoltzTraP2 26.3.1", "known_error": "In our only tests with gaps over 1 eV in r²SCAN, on three oxides and TiCoSb, whose gaps reach 2.2 eV, it fell short of all 14 measured coefficients, typically by a third."}, "notes": ["BoltzTraP2 interpolated the bands from 349 k-points that symmetry leaves distinct, and misses further points near the edges by about 1 meV.", "Each mass is that of one parabolic band with as many electrons and the same conductivity or Seebeck coefficient.", "While one sign of carrier conducts, the coefficient depends on how the relaxation time changes with energy, and not on its length. The second set of values has scattering in proportion to the density of states, which in doped crystals missed measurements by more, nearly always falling short, and sometimes had the wrong sign.", "Doping only moves the Fermi level in the static crystal's bands, which is crude at 10²¹ per cm³. Phonon drag and polarons are left out, and whether the crystal can be so doped or so heated isn't calculated.", "The remaining notes are on the crystal's structure and ground state.", "In a chromate or an alkali metal's vanadate, the gap in r²SCAN can be too wide, as four were by 15 to 23% in our tests."], "caution": "Some of these results are doubtful; see the notes after them.", "values": {"net_doping_per_cm3": [1e+18, 1e+19, 1e+20, 1e+21], "seebeck_coefficient_microvolt_per_K": {"300 K": [-782, -583, -385, -185], "600 K": [-819, -620, -422, -220], "900 K": [-837, -638, -440, -238]}, "seebeck_coefficient_with_scattering_by_density_of_states_microvolt_per_K": {"300 K": [-803, -604, -408, -218], "600 K": [-855, -657, -458, -257], "900 K": [-872, -674, -475, -273]}, "seebeck_coefficient_by_axis_microvolt_per_K": {"best conducting": {"300 K": [-783, -585, -386, -186], "600 K": [-819, -621, -422, -220], "900 K": [-837, -639, -440, -238]}, "second": {"300 K": [-704, -505, -306, -104], "600 K": [-748, -550, -351, -149], "900 K": [-775, -576, -378, -177]}, "third": {"300 K": [-700, -502, -303, -103], "600 K": [-766, -568, -370, -176], "900 K": [-807, -609, -411, -216]}}, "conductivity_over_relaxation_time_1e18_per_ohm_m_s": {"300 K": [0.0089, 0.089, 0.89, 8.7], "600 K": [0.0086, 0.086, 0.86, 8.5], "900 K": [0.0083, 0.083, 0.83, 8.3]}, "conductivity_over_relaxation_time_by_axis_1e18_per_ohm_m_s": {"best conducting": {"300 K": [0.026, 0.26, 2.6, 26], "600 K": [0.025, 0.25, 2.5, 25], "900 K": [0.025, 0.25, 2.5, 25]}, "second": {"300 K": [0.00035, 0.0035, 0.034, 0.25], "600 K": [0.00018, 0.0018, 0.018, 0.15], "900 K": [0.00013, 0.0013, 0.013, 0.11]}, "third": {"300 K": [4.7e-05, 0.00047, 0.0045, 0.032], "600 K": [2.6e-05, 0.00026, 0.0025, 0.021], "900 K": [2.1e-05, 0.00021, 0.002, 0.019]}}, "fermi_level_above_the_conduction_band_bottom_eV": {"300 K": [-0.18, -0.12, -0.06, 0.01], "600 K": [-0.4, -0.28, -0.16, -0.03], "900 K": [-0.62, -0.44, -0.26, -0.07]}, "conductivity_mass_in_electron_masses": {"300 K": [3.2, 3.2, 3.2, 3.2], "600 K": [3.3, 3.3, 3.3, 3.3], "900 K": [3.4, 3.4, 3.4, 3.4]}, "seebeck_mass_in_electron_masses": {"300 K": [9.3, 9.3, 9.2, 8.4], "600 K": [6.2, 6.2, 6.2, 5.7], "900 K": [4.8, 4.8, 4.7, 4.4]}, "highest_power_factor_over_relaxation_time_1e10_W_per_m_K2_s": {"300 K": 30, "600 K": 41, "900 K": 47}, "doping_at_that_power_factor_per_cm3": {"300 K": 1e+21, "600 K": 1e+21, "900 K": 1e+21}, "seebeck_coefficient_at_that_power_factor_microvolt_per_K": {"300 K": -185, "600 K": -220, "900 K": -238}, "gap_of_these_bands_eV": 2.61}, "structure": {"cell": {"a": 6.38, "b": 3.532, "c": 7.151, "beta": 109.55}, "sites": [["Na", "2a", 0.1294, 0, 0.2143], ["V", "2a", 0.3638, 0.0394, 0.7854], ["O", "2a", 0.2162, 0.0427, 0.5582], ["O", "2a", 0.4065, 0.5116, 0.8598], ["F", "2a", 0.1237, 0.9988, 0.8873], ["F", "2a", 0.3587, 0.4985, 0.2423]], "relaxed_in": "r²SCAN", "starting_structure": "a measured one from the Crystallography Open Database"}, "ground_state": {"method": "r²SCAN", "program": "dft", "energy_above_hull_meV_per_atom": 0, "magnetic_order": "none"}, "notes_on_the_results": {"notes": ["The bands have a gap of 2.61 eV, against a gap of 2.62 eV without spin–orbit coupling.", "Within 0.3 eV of their bottom, the conduction bands have minima at the zone-boundary point k = (0.5, 0, 0) (one valley) and at the zone-boundary point k = (0.5, 0, −0.5) (one valley, 0.01 eV higher). Here k is in the reciprocal axes of the conventional cell. Valleys with a barrier of under 15 meV between them count as one.", "The values without an axis are for grains of all orientations side by side. In so low a symmetry the axes are the conductivity's principal ones, which are found anew at each doping and temperature. It can conduct under 5% as well along the second and along the third as it does at best, so the coefficient there is of little use.", "The highest power factor is sought among the dopings of 10¹⁷ to 10²¹ per cm³ that give the coefficient the carriers' own sign, and leave the Fermi level within 0.5 eV of the gap. At 300, 600 and 900 K it is still rising at one of those limits."]}, "run_times": {"this_property": ["r²SCAN+SOC single point with band energies, 2 runs (12 atoms, 60 k-points): 21 s (bands at 80 k-points) and 72 s (bands at 309 k-points) on 16 vCPUs.", "BoltzTraP2, band interpolation and Boltzmann transport (12 atoms, 16 bands, 349 irreducible k-points): 8 s on 4 vCPUs (AMD EPYC).", "BoltzTraP2, band interpolation and search for valleys (12 atoms, 16 bands, 349 irreducible k-points): 3 s on 4 vCPUs (AMD EPYC).", "Together these used 26 vCPU-minutes."]}}